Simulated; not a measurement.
{"formula": "Ba4Bi2O", "space_group": "I4mm", "property": "Pockels effect", "method": {"name": "r²SCAN perturbation theory for χ⁽²⁾, the Raman tensors and the Born charges, and r²SCAN+rVV10 finite displacements for the vibrations at Γ, in a clamped cell at 0 K and at low optical frequency", "program": "The DFT code, with our own scripts for combining those by Veithen, Gonze and Ghosez's formula", "known_error": "In our tests on three crystals whose gaps in r²SCAN are under 1.5 eV, CdSe's r was 0.9 times the measured one, GaAs's 1.4 times, and CuCl's had the wrong sign."}, "notes": ["r is in Voigt's notation, with x, y and z along a, b and c. Symmetry gives the entries that aren't listed, and all change sign in the inverted crystal.", "Each largest value is over all polarisations of the light and directions of the field. The field's sense, which isn't given, is the one that makes r positive, and its parts' signs follow that.", "A field E changes the refractive index n by −n³rE/2.", "If spin–orbit coupling, which this response leaves out, makes the real gap narrower than r²SCAN's is without it, the electrons' response is probably larger, and if it closes or inverts the gap these values don't hold.", "Where a cation has a lone pair, as Pb, Bi and Sn can, r²SCAN can greatly overstate the polar distortion, as it did in PbTiO₃ and Sn₂P₂S₆.", "The tests that give the known error had no compound of Bi.", "The remaining notes are on the crystal's structure and ground state.", "The ground state's two gaps alone don't show whether spin–orbit coupling has inverted the bands.", "Without spin–orbit coupling, the gap in r²SCAN+rVV10 of a compound of Pb, Bi or Po can be far wider than the real one, as it is in PbTe and Bi₂Te₃.", "With spin–orbit coupling a gap in r²SCAN+rVV10 is usually too narrow, unless the bands are inverted, so it needn't be nearer the real one than the gap without."], "caution": "Some of these results are doubtful; see the notes after them.", "structure": {"cell": {"a": 5.26, "c": 18.766}, "sites": [["Ba", "2a", 0, 0, 0], ["Ba", "2a", 0, 0, 0.3436], ["Ba", "4b", 0, 0.5, 0.1632], ["Bi", "2a", 0, 0, 0.5276], ["Bi", "2a", 0, 0, 0.8024], ["O", "2a", 0, 0, 0.144]], "relaxed_in": "r²SCAN+rVV10", "starting_structure": "a calculated one from the Materials Project"}, "values": {"largest_r_pm_per_V": 4.88, "largest_n3r_pm_per_V": 119, "largest_n3r_over_the_permittivity_along_the_field_pm_per_V": 6.45, "of_the_largest_r": {"light_polarised": "along c", "field": "along c", "electrons_part_pm_per_V": 2.76, "ions_part_pm_per_V": 2.12, "clamped_permittivity_along_the_field": 18.5, "vibrations_that_give_most": [{"frequency_cm-1": 217, "part_pm_per_V": 1.42, "kinetic_energy": "88% on O and 12% on Ba"}, {"frequency_cm-1": 92, "part_pm_per_V": 1.04, "kinetic_energy": "61% on Bi and 38% on Ba"}]}, "r_pm_per_V": {"r33": -4.88, "r51": 4.26, "r13": 2.89}, "electrons_parts_pm_per_V": {"r33": -2.76, "r51": 1.26, "r13": 1.18}, "ions_parts_pm_per_V": {"r33": -2.12, "r51": 3.0, "r13": 1.71}, "refractive_indices_for_light_polarised": {"across c": 3.007, "along c": 2.902}}, "ground_state": {"method": "r²SCAN+rVV10", "program": "dft", "energy_above_hull_meV_per_atom": 0, "magnetic_order": "none"}, "notes_on_the_results": {"notes": ["The electrons' response keeps r²SCAN's own gap, which is about 0.9 eV on its k-mesh, though a mesh can miss the band edges. The cell is clamped, as above its acoustic resonances, so the part that a piezoelectric strain adds is left out.", "The product n³r is largest for about the same light and field as r.", "The ratio of n³r to the clamped permittivity along the field is largest for about the same light and field as r.", "The k-points, the basis and the real-space grids leave an error of up to about 8% of the largest entry of χ⁽²⁾ or of the Raman tensors. That is the program's own bound, whose part from the k-points was 2 to 25 times the true error in our tests."]}, "run_times": {"this_property": ["r²SCAN DFPT Raman tensors and χ⁽²⁾ with their ground state (7 atoms, 5×5×5 k-mesh, 640-point non-uniform k-mesh for the field's response in a reduced basis): 61 min on 16 vCPUs (AMD EPYC).", "r²SCAN+rVV10 finite-difference Γ-point phonons with their ground state (7 atoms, 100 k-points): 3.9 min on 16 vCPUs (AMD EPYC).", "r²SCAN DFPT permittivity and Born charges with their ground state (7 atoms, 100 k-points, 1,008-point k-mesh for the field's response in a reduced basis): 9.9 min on 16 vCPUs (Intel Xeon).", "Together these used 20 vCPU-hours."]}}